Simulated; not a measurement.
{"formula": "La3FeCu", "space_group": "C2/m", "property": "orbital make-up of the electronic states", "method": {"name": "r²SCAN, with Löwdin's projections of the states", "program": "our DFT code", "known_error": "In our tests on 61 crystals, our DFT code and VASP agreed within 0.05 eV on a centre and 1 point on a share nine times in ten, but another choice of orbitals often changes a share by 10 to 60% of itself, and typically moves a centre by 0.1 eV, or by 0.3 for an early metal's d and 0.7 for a metal's p."}, "notes": ["Our DFT code projects the states on free atoms' orbitals, made orthogonal by Löwdin's method, and our own script averages over energy, so counts and shares are approximate.", "The remaining notes are on the crystal's structure and ground state.", "r²SCAN puts the magnetic metals Cr, Fe and Co too low in energy beside many of their compounds, so one that has been made can seem unstable, most of all where that element is among its competing phases.", "r²SCAN can give a metal moments that are too large, or that the real one lacks, and can choose the wrong order."], "caution": "Some of these results are doubtful; see the notes after them.", "structure": {"cell": {"a": 16.636, "b": 3.917, "c": 8.614, "beta": 95.76}, "sites": [["La", "4i", 0.0643, 0, 0.3236], ["La", "4i", 0.2278, 0, 0.6811], ["La", "4i", 0.4025, 0, 0.0639], ["Fe", "4i", 0.2219, 0, 0.0526], ["Cu", "4i", 0.4256, 0, 0.4224]], "relaxed_in": "r²SCAN", "starting_structure": "a calculated one from the Alexandria database"}, "values": {"filled_shells": null, "shares_at_the_fermi_level_percent": null}, "ground_state": {"method": "r²SCAN", "program": "our DFT code", "energy_above_hull_meV_per_atom": 113, "magnetic_order": "ferromagnetic"}, "notes_on_the_results": {"notes": ["A run for this analysis departs from the ground state's: a moment differs by 1.42 μB. So one of the two isn't converged, or they are in different states. For that reason its figures, which follow, don't count as the crystal's values. Filled states per atom, of the shells that this analysis covers, with their centre, and in brackets their mean energies around the 10% and the 90% mark: La 5d, 2.3 electrons at −1.38 eV (−3.44 to −0.19); La 4f, 0.1 electrons at −1.14 eV (−3.27 to −0.12); Fe 3d, 6.7 electrons at −2.42 eV (−3.73 to −0.75); Cu 3d, 9.7 electrons at −3.18 eV (−3.47 to −2.77). Energies are from the Fermi level, and states are counted down to −12 eV, or −17 for La 5d. A shell may have gaps between its marks, and a little weight in a distant band can pull either one far out. The d shell of La is wide enough to take in part of its neighbours' states, so its count can be too high. The f shell of La is empty in the free atom, so what is counted in it is mixed in from other states, and depends much on the projection.", "A run for this analysis departs from the ground state's: a moment differs by 1.42 μB. So one of the two isn't converged, or they are in different states. For that reason its figures, which follow, don't count as the crystal's values. States at the Fermi level, per eV and per atom of each element: La 5d 0.995, La 4f 0.097, Fe 3d 0.526 and Cu 3d 0.080. So the states there are 65% La 5d, 6% La 4f, 12% Fe 3d, 2% Cu 3d and 15% in other orbitals. The d shell of La is wide enough to take in part of its neighbours' states, so its share can be too high. The f shell of La is empty in the free atom, so its share depends much on the projection. All the states, of both spins, per eV and atom: 0.912 at the Fermi level. Below it they average 1.115 over 0.3 eV and 1.013 over 1.5 eV, and above it 1.111 and 1.398. Within 1.5 eV of the Fermi level, and averaged over about 0.1 eV, that density is highest (1.77) at +1.35 eV. It is lowest (0.88) at −1.35 eV."]}, "run_times": {"this_property": ["Our DFT code, r²SCAN single point with density of states, 2 runs (10 atoms, 2,312-point k-mesh for the density of states, spin-polarised): 13 min (324 k-points) and 19 min (1,372 k-points) on 16 vCPUs (AMD EPYC)."]}}